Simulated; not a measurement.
{"property": "XPS core-level shifts at a defect", "host": "bulk hexagonal BN", "formula": "BN", "space_group": "P6_3/mmc", "defect": "N on a site of B next to N on a site of B", "symbol": "N_B–N_B(0)", "charge": 0, "series": ["Core-level shifts of the host's atoms around native defects in bulk hexagonal BN"], "method": "Every value is calculated by DFT, and not measured, in the plane-wave PAW program VASP 6.6.1. The cell has 168 sites, on the measured lattice (Wyckoff, Crystal Structures, volume 1, 1963), with one mean-value k-point, a cutoff of 410 eV and the PAW files B_GW and N. The start is the lowest state of this charge in an earlier search of many sites, shapes and spins, in r²SCAN and HSE06. Its relaxation is in the meta-GGA r²SCAN, as a closed shell. That state's bonds, charges and core levels are used to choose at most three atoms, within 5.5 Å of the defect. On that structure, r²SCAN, the screened hybrid HSE06 and the GGA PBEsol give each one's binding energy as the difference of two total energies (ΔSCF), without and with a whole core hole. Its electron leaves the cell, the valence electrons relax, and the atoms and the other core electrons are held. The hole has no spin, and there is no spin–orbit coupling. Such an energy holds a constant of the PAW file, so only its shift is given, from a reference in the same supercell. Our own code aligns each cell with the perfect one by its far atoms' core levels, and takes out the potential of a charged defect's images, as Kumagai and Oba's point charges (Phys. Rev. B 89, 195205) in the crystal's calculated static permittivity. Bader charges are from critic2, with the smooth valence density summed in the whole density's basins, so they can differ from all-electron ones. The warm-ups start from neutral atoms' density, which in a charged cell draws a harmless warning from VASP's mixer (BRMIX).", "definitions": "A positive shift is to a higher binding energy. It's that between two peaks of one sample, with one Fermi level, in the limit of few defects. A defect that moves the Fermi level also moves all the peaks together, which isn't counted. A charged defect's own potential is counted, with no screening by free carriers or by a nearby defect of the other sign. The initial-state part is from the Kohn–Sham core level in the ground state, and the screening part is the rest, which is negative where the electrons screen the hole better than at the reference. The final state is the one that an SCF with a closed shell reached, and there are no satellites, widths or intensities. Few atoms lie beside a dilute defect, so a shift doesn't show that its peak could be seen. A small v is a vacancy.", "lab_check": "This method missed its lab check, whose mark was a mean miss of 25%. On 36 shifts of a host's atom with one or two known bonds changed, r²SCAN's mean miss was 0.63 eV, or 56% of the measured shifts' mean size (59% in HSE06 and 52% in PBEsol). Of the 34 that were measured at 0.3 eV or more, it gave 33 the right sign and 1 almost no shift, but it gave the smaller shift of Si–H in silicon the wrong sign. All are lines of O, C, Si, Ge or As, so no metal's line was checked, and none was measured at a lone defect in a bulk crystal. They are of the same bond at a surface, at an interface or in a film, where its strain, screening and charge differ. Our shift was too large in 13 of the 14 where our defect was charged (mostly O–H), and too small in 15 of the 22 where it was neutral. On 6 shifts between two forms of a guest, mostly in heavily doped or implanted samples, r²SCAN's mean miss was 2.55 eV (89%), with every sign right. Most of that miss is from two shifts in SiO₂ between forms of opposite charge, which it made about 2.5 times too large.", "known_error": "In our tests in r²SCAN, a cell about twice as large moved 35 shifts at 16 charged defects by a mean 0.02 eV (1.5% of their mean size) and at most 0.08, and 12 shifts at 6 neutral ones by a mean 0.04 eV (6%) and at most 0.15, at a deep defect in silicon. A cutoff of 600 eV with harder PAW files for the light elements moved 20 shifts by a mean 0.01 eV (0.7%). Like atoms' core levels in the perfect cells differ by up to 0.04 eV, and mostly by under 0.01, so a shift of under 0.1 eV means little. Searching 61 defects again, with three times the random moves, found a lower state at 7 of their 183 stable charges (4%).", "notes": ["In our test on one pair of gas molecules, the frozen core of this PAW file for B made the B 1s shift 7% larger than all-electron ΔSCF's in PySCF."], "lines": [{"line": "N 1s", "atom": "N2", "which": "part of the defect itself, on no site of N's own or sharing one", "neighbours_in_r²SCAN": "3 N at 1.46 to 1.52 Å", "Bader_charge_in_r²SCAN_e": -0.01, "against": "the line of N in the perfect crystal", "shift_eV": {"r²SCAN": 3.53, "HSE06": 3.63, "PBEsol": 3.51}, "agreement_between_methods": "The three methods agree on the sign. They span 0.12 eV, or 3% of their mean size.", "parts_in_r²SCAN_eV": {"initial_state": 3.92, "screening": -0.39}, "alignment_and_images_included_in_r²SCAN_eV": -0.02, "reference_sites_in_r²SCAN": [{"neighbours": "3 B at 1.45 Å", "Bader_charge_e": -2.22}], "shift_in_r²SCAN_in_a_cell_of_344_sites_eV": 3.56}, {"line": "B 1s", "atom": "B9", "which": "of the B at and around the defect, the one with the largest initial-state shift, which is on or near a site of its own, 2.5 Å from the nearest part of the defect", "neighbours_in_r²SCAN": "3 N at 1.44 to 1.49 Å", "Bader_charge_in_r²SCAN_e": 2.21, "against": "the line of B in the perfect crystal", "shift_eV": {"r²SCAN": 0.31, "HSE06": 0.36, "PBEsol": 0.33}, "agreement_between_methods": "The three methods agree on the sign. They span 0.05 eV, or 15% of their mean size.", "parts_in_r²SCAN_eV": {"initial_state": 0.47, "screening": -0.16}, "alignment_and_images_included_in_r²SCAN_eV": -0.02, "reference_sites_in_r²SCAN": [{"neighbours": "3 N at 1.45 Å", "Bader_charge_e": 2.22}], "shift_in_r²SCAN_in_a_cell_of_344_sites_eV": 0.35}, {"line": "N 1s", "atom": "N17", "which": "of the N at and around the defect, the one with the largest negative initial-state shift, which is on or near a site of its own, 3.1 Å from the nearest part of the defect", "neighbours_in_r²SCAN": "3 B at 1.44 Å", "Bader_charge_in_r²SCAN_e": -2.21, "against": "the line of N in the perfect crystal", "shift_eV": {"r²SCAN": -0.23, "HSE06": -0.22, "PBEsol": -0.2}, "agreement_between_methods": "The three methods agree on the sign. They span 0.03 eV, or 14% of their mean size.", "parts_in_r²SCAN_eV": {"initial_state": -0.23, "screening": 0.0}, "alignment_and_images_included_in_r²SCAN_eV": -0.02, "reference_sites_in_r²SCAN": [{"neighbours": "3 B at 1.45 Å", "Bader_charge_e": -2.22}], "shift_in_r²SCAN_in_a_cell_of_344_sites_eV": -0.19}], "structure_in_r²SCAN": {"shape": "One N lies 0.42 Å from a 3-fold site of B, with 3 N at 1.46 to 1.52 Å. One N lies 0.41 Å from a 3-fold site of B, with 3 N at 1.46 to 1.52 Å. Those two atoms are 2.39 Å apart.", "largest_force_eV_per_Å": 0.03, "triplet_above_the_closed_shell_at_this_structure_and_k_point_eV": 3.53, "nearest_and_most_shifted_atoms": {"columns": "atom, x, y and z (Å from the defect's middle), Bader charge (e), and initial-state shift (eV; B 1s and N 1s) from its own site in the perfect crystal, or for one of the defect's own atoms from its reference", "rows": ["N1 0.598 -1.037 0.000 -0.01 +3.92", "N2 -0.598 1.038 0.000 -0.01 +3.92", "N3 -1.838 0.383 -0.417 -1.48 +1.39", "N4 -0.588 -1.785 -0.418 -1.48 +1.39", "N5 1.813 -1.772 -0.411 -1.47 +1.53", "N6 -0.626 2.459 -0.413 -1.47 +1.52", "N7 0.559 0.323 -0.683 -0.75 +2.40", "B8 -1.830 -1.057 -0.446 +2.20 +0.24", "B9 1.838 1.064 -0.501 +2.21 +0.47", "B10 3.080 -1.072 -0.428 +2.21 +0.24", "B11 0.611 3.209 -0.430 +2.21 +0.26", "B12 -3.104 1.091 -0.399 +2.21 +0.21", "B13 -0.610 -3.237 -0.403 +2.21 +0.22", "B14 1.834 -3.230 -0.394 +2.21 +0.29", "B15 -1.875 3.208 -0.394 +2.21 +0.29", "N16 1.858 2.500 -0.444 -2.22 +0.22", "N17 -0.643 1.062 3.056 -2.21 -0.23"]}, "primitive_cell_Å": ["2.5040 0.0000 0.0000", "-1.2520 2.1685 0.0000", "0.0000 0.0000 6.6610"], "supercell_matrix": [[-2, 3, -1], [-2, 3, 1], [5, 3, -1]], "nearest_image_Å": 12.8}, "run_times": ["r²SCAN relaxation in VASP, with core levels and a triplet's single point (168 atoms): 390 s on 16 vCPUs (AMD EPYC).", "r²SCAN relaxation of the perfect cell in VASP, with core levels (168 atoms): 107 s on 16 vCPUs (AMD EPYC).", "r²SCAN single point in VASP, and its Bader charges in critic2, 2 runs (168 atoms): 145 to 213 s each on 16 vCPUs (AMD EPYC, Intel Xeon).", "r²SCAN single points without a core hole and with each, in VASP, from a semilocal warm-up, 3 runs (168 atoms): 454 to 498 s each on 16 vCPUs (AMD EPYC, Intel Xeon).", "HSE06 single point without a core hole, in VASP, from a semilocal warm-up, 2 runs (168 atoms): 423 to 569 s each on 16 vCPUs (Intel Xeon).", "HSE06 single point with a core hole, in VASP, from a semilocal warm-up, 5 runs (168 atoms): 355 to 479 s each on 16 vCPUs (AMD EPYC).", "PBEsol single points without a core hole and with each, in VASP, from a semilocal warm-up, 3 runs (168 atoms): 134 to 261 s each on 16 vCPUs (AMD EPYC, Intel Xeon).", "PBEsol single point without a core hole, in VASP, from a semilocal warm-up (168 atoms): 57 s on 16 vCPUs (AMD EPYC).", "r²SCAN relaxation in VASP, with core levels and a triplet's single point (344 atoms): 1,091 s on 32 vCPUs (AMD EPYC).", "r²SCAN relaxation of the perfect cell in VASP, with core levels (344 atoms): 555 s on 32 vCPUs (AMD EPYC).", "r²SCAN single points without a core hole and with each, in VASP, from a semilocal warm-up, 3 runs (344 atoms): 444 to 1,052 s each on 32 vCPUs (AMD EPYC, Intel Xeon)."]}